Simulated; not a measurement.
{"formula": "Cu3MgFe2O8", "space_group": "R-3m", "property": "magnetocrystalline anisotropy and orbital moments", "method": {"name": "r²SCAN with spin–orbit coupling, by second variation with a local stand-in for r²SCAN's exchange–correlation kernel in the spins' response", "program": "dft", "known_error": "On 20 ferromagnetic metals in our tests, given their measured structures and orders, it had the measured easy direction for 15 and the anisotropy constant within a factor of two for 10, but another order can reverse its sign."}, "notes": ["The finest k-mesh has 2,744 points, with 87 empty bands and a smearing of 0.1 eV.", "In the calculated order, spins are parallel out to 2.93 Å, and opposed in all of the Cu–Fe pairs at 3.40 Å and in none of the Fe–Fe pairs at 3.43 Å. The real crystal's pattern can be another.", "An element's sites are numbered as they come in the structure.", "The remaining notes are on the crystal's structure and ground state.", "r²SCAN+U can choose the wrong magnetic order, or give one to a crystal that really has none."], "caution": "The crystal's structure or ground state is in some doubt; see the notes after the results.", "structure": {"cell": {"a": 5.868, "c": 14.35}, "sites": [["Cu", "9d", 0.5, 0, 0.5], ["Mg", "3a", 0, 0, 0], ["Fe", "6c", 0, 0, 0.3804], ["O", "6c", 0, 0, 0.2496], ["O", "18h", 0.1579, 0.8421, 0.0891]], "relaxed_in": "r²SCAN+U (U = 3 eV on Cu and 2.5 eV on Fe)", "starting_structure": "a calculated one, made by putting other elements into a structure from the Materials Project or the Crystallography Open Database and relaxing it with the learned potential PET-OMat"}, "values": {"anisotropy_constant_MJ_per_m3": null}, "ground_state": {"method": "r²SCAN+U", "program": "dft", "energy_above_hull_meV_per_atom": 60, "magnetic_order": "ferrimagnetic"}, "notes_on_the_results": {"notes": ["None of the figures below is given as a value, since it is an oxide or a halide that comes out as a metal, which is often false and then spoils the anisotropy.", "Spin–orbit coupling is added to the collinear state by second variation. In r²SCAN the spin moments within atomic spheres are Cu −0.81, Fe 3.53, O1 −0.14, O2 −0.05 μB. This calculation leaves out the U, so its moments and gap differ from the ground state's. The net spin moment gives μ₀M = 0.41 T. The magnetic atoms are taken to be those of Cu and Fe.", "The spins come out lying in the plane at right angles to c. Along c they cost 0.0005 meV per magnetic atom more, so K = −0.0031 MJ/m³, to within about 0.0055 from the k-points and their smearing.", "Orbital moments within atomic spheres, in second variation, with the spins along c and then along a, and positive where parallel to the atom's spin: Cu 0.056 and 0.056; Fe 0.009 and 0.010; O1 −0.001 and −0.005; O2 −0.004 and −0.002 μB.", "The remaining notes are on the crystal's structure and ground state.", "The crystal comes out as a metal with its U, which suits insulators: a U favours moments, and an order of charges or orbitals that would open a gap can be missed."]}, "run_times": {"this_property": ["r²SCAN single point with force-theorem magnetic anisotropy, 2 runs (14 atoms, 7×7×7 k-mesh, spin-polarised): 35 s and 76 s (14×14×14 k-mesh for the non-self-consistent bands) on 16 vCPUs (AMD EPYC).", "pymatgen, Ewald sums of magnetic dipoles: 1 s on 4 vCPUs (AMD EPYC).", "Together these used 30 vCPU-minutes."]}}